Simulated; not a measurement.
{"reaction": "SiMe(OMe)3 → SiHMe(OMe)2 + HCHO", "what": "β-Hydride elimination from OMe in trimethoxy(methyl)silane, in the gas", "ligands": {"Me": "methyl", "OMe": "methoxo"}, "about": "Each species is calculated as one uncharged molecule in vacuum, in its lowest form found, whatever its form in a real solid, liquid or vapour. Molecules are chosen to fill series, and some have never been made.", "series": ["β-Hydride elimination from OMe in Si(OMe)3Z, in the gas"], "method": {"program": "The DFT code, in Gaussian basis sets, with all electrons and scalar relativity (X2C).", "structures": "Shapes, conformers and spins were searched with the learned potential OrbMol-v2. The lowest few of each spin were then relaxed in PBE0-D3(BJ), which also gave the harmonic vibrations. That used x2c-TZVPPall on C and H, and the energies' basis on other atoms.", "energies": "Single points on those structures, each with a search for lower electronic states, in x2c-TZVPPall (quadruple zeta from K on) with added diffuse functions, and with no counterpoise correction. Open shells are unrestricted, and so is a singlet where that lowers it. Each species has the spin that is lowest in ωB97M-V, which is the main method. ωB97M(2) is a double hybrid.", "CCSD(T)": "On restricted Hartree–Fock orbitals, in x2c-TZVPPall, plus MP2's change on going to x2c-QZVPPall with added diffuse functions. Hf to Hg instead have cc-pwCVTZ-PP and cc-pwCVQZ-PP, with core potentials. The valence is correlated, with any shells just under it, and the rest is frozen. It isn't extrapolated to a complete basis.", "thermal_terms": "An ideal gas at 1 bar, of rigid rotors with PBE0-D3(BJ)'s unscaled harmonic vibrations. The entropy of modes under about 100 cm⁻¹ is damped by Grimme's formula. Only one conformer counts, so entropies and free energies of floppy molecules are rough. All the methods share these terms, and the spin–orbit shift.", "charges_and_bond_orders": "Intrinsic charges and spin populations come from the DFT code's own form of intrinsic atomic orbitals, and bond orders are Wiberg–Mayer indices in similar orbitals.", "spin_orbit_coupling": "Only degenerate radicals' first-order lowering is counted, from their PBE0 orbitals, or for a free atom from the DFT code's built-in PBE atom."}, "check_against_measurements": "This kind of step is unchecked, as the check had no such case. On 16 measured enthalpies of reductive elimination (of H2, CH4, SiH4 or a halogen, mostly from groups 13 and 14), ωB97M-V is off by a mean of 11 kJ/mol (3.7%), and passes the marks that were set beforehand.", "check_of_the_search": "Of 139 random reactions that were searched again, with 2.5 times the effort and other random starts, 0 of 263 species and 2 of 32 saddles came out over 4 kJ/mol lower. The largest fall in a barrier was 41 kJ/mol (13%). The reaction enthalpies moved by a mean of 0.1 kJ/mol (0.04%). That leaves out 1 whose repeat hadn't ended.", "products_less_reactants": {"enthalpy_at_298_K_kJ_per_mol": {"ωB97M-V": 206.1, "PBE0-D3(BJ)": 209.9, "r²SCAN-D4": 211.2, "ωB97M(2)": 202.1, "CCSD(T)": 203.8}, "agreement": "The 5 values agree on its sign. They span 9 kJ/mol, or 4% of ωB97M-V's.", "its_parts_kJ_per_mol": {"ωB97M-V electronic energy": 225.0, "spin–orbit shift": 0.0, "PBE0-D3(BJ) zero-point energy": -20.7, "heating to 298 K": 1.9}, "PBE0-D3(BJ)_entropy_at_298_K_J_per_mol_K": 157, "ωB97M-V_Gibbs_energy_at_1_bar_kJ_per_mol": {"298 K": 159, "500 K": 126, "700 K": 92}, "D3(BJ)_dispersion's_part_of_PBE0's_value_kJ_per_mol": 8.3}, "barrier": {"path": "One step, in the reactant's spin, in which a hydrogen moves from the ligand's β carbon to the centre, through a four-membered ring. No other mechanism was searched, and one may be faster.", "search": "It's the lowest found in 32 tries with the learned potential OrbMol-v2, refined in PBE0-D3(BJ). Only the potential's own saddle, which lies close by, was followed downhill to both sides.", "check_against_measurements": "This reaction counts as unchecked, as the check had too few cases like it. A check on 9 measured activation energies (of β-hydride elimination from alkyls of B, Al and Ga, and of the decay of SiH4, Si2H6 and GeH4) missed its marks, as only 5 gave a saddle in PBE0. With ωB97M-V added for such saddles, 9 of the same cases give one, and ωB97M-V is off by a mean of 10 kJ/mol (6.3%), and most on Si2H6, whose saddle lies under its products. Its changes between like molecules are 83% off, and too few are clear for a verdict.", "from_the_separate_reactants_to_the_saddle_without_tunnelling": {"enthalpy_at_298_K_kJ_per_mol": {"ωB97M-V": 302.8, "PBE0-D3(BJ)": 292.0, "r²SCAN-D4": 285.0, "ωB97M(2)": 305.8, "CCSD(T)": 310.5}, "agreement": "The 5 values agree on its sign. They span 25 kJ/mol, or 8% of ωB97M-V's.", "its_parts_kJ_per_mol": {"ωB97M-V electronic energy": 317.1, "spin–orbit shift": 0.0, "PBE0-D3(BJ) zero-point energy": -11.5, "heating to 298 K": -2.8}, "PBE0-D3(BJ)_entropy_at_298_K_J_per_mol_K": -22, "ωB97M-V_Gibbs_energy_at_1_bar_kJ_per_mol": {"298 K": 309, "500 K": 312, "700 K": 314}, "D3(BJ)_dispersion's_part_of_PBE0's_value_kJ_per_mol": -2.0}, "saddle_in_PBE0-D3(BJ)": {"imaginary_wavenumber_cm⁻¹": 418, "breaking": [{"bond": "C–H", "length_Å": 1.439, "order": 0.4}, {"bond": "Si–O", "length_Å": 2.252, "order": 0.18}], "forming": [{"bond": "Si–H", "length_Å": 1.607, "order": 0.4}], "moving_hydrogen's_intrinsic_charge_e": -0.08, "centre's_intrinsic_charge_e": 1.56, "atoms_Å": "Si 0.000 0.000 0.000; C 1.182 0.932 -1.063; H 1.014 0.656 -2.105; H 2.209 0.719 -0.774; H 1.027 2.004 -0.946; C 1.399 -1.681 1.674; O 0.340 -1.371 0.797; H 1.493 -2.767 1.698; H 2.341 -1.242 1.341; H 1.194 -1.311 2.679; C -2.252 -1.323 -0.698; O -1.178 -0.483 -1.043; H -2.865 -0.883 0.098; H -2.881 -1.456 -1.579; H -1.898 -2.300 -0.360; C -0.123 1.402 1.885; O 1.084 1.098 1.640; H -0.687 0.860 2.666; H -0.997 0.942 0.838; H -0.472 2.443 1.762"}}, "rates": {"method": "Transition-state theory for this one path, with no tunnelling or recrossing. It's capped where the step or its reverse would outrun the collisions of hard spheres 5 Å across. It's the forward rate alone, in the high-pressure limit, so a small molecule at a reactor's pressure can be far slower, and a surface far faster. The rates aren't checked against measurements, and an error of 10 kJ/mol changes one 8-fold at 300 °C. The methods share their entropies, whose error can be tenfold too, and isn't in the spread.", "200 °C": {"log10_of_the_rate_per_s": {"ωB97M-V": -21.4, "PBE0-D3(BJ)": -20.2, "r²SCAN-D4": -19.4, "ωB97M(2)": -21.7, "CCSD(T)": -22.2}, "spread_across_methods_in_powers_of_ten": 2.8, "in_ωB97M-V": {"set_by": "the saddle", "ΔH_kJ_per_mol": 302, "log10_of_the_prefactor_of_exp(−ΔH/RT)_per_s": 12.0}}, "300 °C": {"log10_of_the_rate_per_s": {"ωB97M-V": -15.4, "PBE0-D3(BJ)": -14.4, "r²SCAN-D4": -13.8, "ωB97M(2)": -15.7, "CCSD(T)": -16.1}, "spread_across_methods_in_powers_of_ten": 2.3, "in_ωB97M-V": {"set_by": "the saddle", "ΔH_kJ_per_mol": 302, "log10_of_the_prefactor_of_exp(−ΔH/RT)_per_s": 12.1}}, "400 °C": {"log10_of_the_rate_per_s": {"ωB97M-V": -11.2, "PBE0-D3(BJ)": -10.3, "r²SCAN-D4": -9.8, "ωB97M(2)": -11.4, "CCSD(T)": -11.8}, "spread_across_methods_in_powers_of_ten": 2.0, "in_ωB97M-V": {"set_by": "the saddle", "ΔH_kJ_per_mol": 301, "log10_of_the_prefactor_of_exp(−ΔH/RT)_per_s": 12.2}}}, "species": [{"species": "SiMe(OMe)3", "name": "trimethoxy(methyl)silane", "formula": "C4H12O3Si", "spin": "singlet", "starts_relaxed": {"by the learned potential": 32, "by DFT, until clearly higher": 3}, "in_PBE0-D3(BJ)": {"bonds_to_the_centre": [{"ligand": "Me", "count": 1, "distances_Å": {"Si–C": 1.848}, "bond_order": 0.83, "relaxed_force_constant_N_per_m": 310, "ligand's_intrinsic_charge_e": -0.32}, {"ligand": "OMe", "count": 2, "distances_Å": {"Si–O": 1.631}, "bond_order": 0.77, "relaxed_force_constant_N_per_m": 478, "ligand's_intrinsic_charge_e": -0.46}, {"ligand": "OMe", "count": 1, "distances_Å": {"Si–O": 1.642}, "bond_order": 0.75, "relaxed_force_constant_N_per_m": 454, "ligand's_intrinsic_charge_e": -0.47}], "angles_degrees": {"C–Si–O": [107, 112, 114], "O–Si–O": [105, 108, 112]}, "centre's_charge_e": {"intrinsic": 1.7, "Bader": 3.17}, "dipole_moment_D": 1.15, "highest_filled_level_eV": -8.06, "orbital_gap_eV": 7.87, "zero_point_energy_kJ_per_mol": 434.5, "entropy_at_298_K_J_per_mol_K": 463, "strongest_harmonic_infrared_bands_[cm⁻¹,km/mol]": [[860, 162], [880, 150], [1147, 557], [1217, 284], [3018, 134]], "atoms_Å": "Si 0.000 0.000 0.000; C 1.064 1.033 -1.103; H 1.207 0.538 -2.064; H 2.045 1.200 -0.653; H 0.609 2.007 -1.292; C 1.672 -1.713 1.240; O 0.629 -1.469 0.326; H 1.789 -2.792 1.345; H 2.620 -1.298 0.883; H 1.450 -1.285 2.221; C -2.453 -1.039 -0.287; O -1.413 -0.225 -0.782; H -2.766 -0.725 0.714; H -3.304 -0.951 -0.962; H -2.144 -2.086 -0.242; C -0.746 2.000 1.637; O -0.221 0.706 1.466; H -1.716 2.111 1.141; H -0.067 2.764 1.244; H -0.882 2.178 2.704"}}, {"species": "SiHMe(OMe)2", "name": "dimethoxy(methyl)silane", "formula": "C3H10O2Si", "spin": "singlet", "starts_relaxed": {"by the learned potential": 32, "by DFT, until clearly higher": 3}, "in_PBE0-D3(BJ)": {"bonds_to_the_centre": [{"ligand": "H", "count": 1, "distances_Å": {"Si–H": 1.484}, "bond_order": 0.88, "relaxed_force_constant_N_per_m": 283, "ligand's_intrinsic_charge_e": -0.18}, {"ligand": "Me", "count": 1, "distances_Å": {"Si–C": 1.852}, "bond_order": 0.87, "relaxed_force_constant_N_per_m": 305, "ligand's_intrinsic_charge_e": -0.3}, {"ligand": "OMe", "count": 2, "distances_Å": {"Si–O": 1.643}, "bond_order": 0.78, "relaxed_force_constant_N_per_m": 458, "ligand's_intrinsic_charge_e": -0.46}], "angles_degrees": {"C–Si–H": [114], "C–Si–O": [106, 113], "H–Si–O": [104, 110], "O–Si–O": [111]}, "centre's_charge_e": {"intrinsic": 1.4, "Bader": 3.04}, "dipole_moment_D": 0.87, "highest_filled_level_eV": -8.06, "orbital_gap_eV": 7.91, "zero_point_energy_kJ_per_mol": 343.6, "entropy_at_298_K_J_per_mol_K": 402, "strongest_harmonic_infrared_bands_[cm⁻¹,km/mol]": [[897, 192], [905, 214], [1144, 385], [1214, 157], [2223, 138]], "atoms_Å": "Si 0.000 0.000 0.000; H -1.073 -0.728 -0.721; C -0.097 -0.168 1.842; H -1.053 0.212 2.208; H 0.696 0.401 2.330; H -0.007 -1.213 2.142; C 2.668 -0.249 -0.200; O 1.381 -0.637 -0.621; H 2.804 0.835 -0.260; H 3.400 -0.726 -0.852; H 2.865 -0.567 0.829; C -0.150 2.127 -1.619; O -0.109 1.610 -0.309; H 0.803 1.981 -2.136; H -0.940 1.655 -2.213; H -0.355 3.196 -1.560"}}, {"species": "HCHO", "name": "formaldehyde", "formula": "CH2O", "smiles": "C=O", "spin": "singlet"}], "run_times": ["search over shapes, conformers and spins, with the learned potential OrbMol-v2, 3 runs (4 to 20 atoms): 12 to 43 s each on 4 vCPUs (AMD EPYC, Intel Xeon).", "PBE0-D3(BJ) relaxations and vibrations, in the DFT code, 2 runs (16 to 20 atoms): 37 to 64 s each on 8 vCPUs (AMD EPYC).", "single points in four functionals, with PBE0's charges and bond orders, in the DFT code, 3 runs (16 to 20 atoms): 38 to 64 s each on 8 vCPUs (AMD EPYC).", "PBE0-D3(BJ) relaxations and vibrations, in the DFT code (4 atoms): 8 s on 4 vCPUs (AMD EPYC).", "single points in four functionals, with PBE0's charges and bond orders, in the DFT code (4 atoms): 11 s on 4 vCPUs (AMD EPYC).", "CCSD(T) in a triple-zeta basis, and MP2 in a quadruple-zeta one, in the DFT code, 3 runs (16 to 20 atoms): 49 to 241 s each on 16 vCPUs (AMD EPYC).", "CCSD(T) in a triple-zeta basis, and MP2 in a quadruple-zeta one, in the DFT code (4 atoms): 4 s on 4 vCPUs (AMD EPYC).", "search for the saddle point, with the learned potential OrbMol-v2 (20 atoms): 308 s on 4 vCPUs (AMD EPYC).", "PBE0-D3(BJ) saddle search and vibrations, in the DFT code (20 atoms): 59 s on 8 vCPUs (AMD EPYC)."]}